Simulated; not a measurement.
{"formula": "TiTaN2", "space_group": "P4/mmm", "property": "thermal expansion", "method": {"name": "harmonic phonons by finite displacements in r²SCAN", "program": "Our DFT code for the forces and phonopy 4.13 for the interpolation, with our own scripts for the force constants and sums", "known_error": "In our tests of r²SCAN, 11 of 136 crystals with a measured structure had an imaginary mode, and in 7 crystals whose lowest mode was at 20i to 73i cm⁻¹, VASP's lay within 9 cm⁻¹ of it."}, "notes": ["The electrons are smeared by 0.15 eV, which weakens any anomaly that comes from the Fermi surface.", "In a metal an imaginary mode can depend on the functional: in our test on a compound without moments, one of about 70i cm⁻¹ in r²SCAN was a real 75 in PBEsol.", "The k-points can move a metal's low modes far: in our tests a denser mesh raised one by half in one metal, and made a large imaginary one real in another.", "Wavevectors q are in the reciprocal axes of the conventional cell.", "The values leave out spin–orbit coupling."], "values": {"mean_linear_expansion_at_300_K_1e-6_per_K": null}, "structure": {"cell": {"a": 3.061, "c": 4.31}, "sites": [["Ti", "1a", 0, 0, 0], ["Ta", "1d", 0.5, 0.5, 0.5], ["N", "1b", 0, 0, 0.5], ["N", "1c", 0.5, 0.5, 0]], "relaxed_in": "r²SCAN", "starting_structure": "an ordered model of a disordered alloy, made by putting other elements into a structure from the Materials Project or the Crystallography Open Database and relaxing it with the learned potential PET-OMat"}, "ground_state": {"method": "r²SCAN", "program": "our DFT code", "energy_above_hull_meV_per_atom": 154, "magnetic_order": "none"}, "notes_on_the_results": {"notes": ["No expansion was calculated, since the quasi-harmonic approximation needs every phonon to be real.", "There are imaginary modes at 2 of the 10 wavevectors that were calculated. The lowest calculated mode is 37i cm⁻¹ at q = (1/2, 1/4, 1/4). It has 90% of its kinetic energy on Ta, and moves the atoms mostly perpendicular to c. Ta moves furthest. So the crystal, as calculated, would distort at 0 K, unless zero-point motion prevents it. Heat can make such a structure stable, which harmonic phonons can't show. The interpolation between the waves goes down to 53i cm⁻¹, which may be its own error."]}, "run_times": {"this_property": ["Our DFT code, r²SCAN single point, 2 runs (4 atoms): 9 s (4,000 k-points) and 17 s (9,600 k-points) on 4 vCPUs (AMD EPYC).", "Our DFT code, r²SCAN single point, 36 runs: from 13 s (4 atoms, 4,000 k-points) to 2.4 min (16 atoms, 2,400 k-points) on 16 vCPUs, summing to 28 min.", "phonopy, phonon spectrum and thermal properties from given force constants (4 atoms): 2 s on 4 vCPUs (AMD EPYC).", "phonopy, phonon density of states from given force constants (4 atoms): 2 s on 4 vCPUs (AMD EPYC).", "Together these used 7.5 vCPU-hours."]}}